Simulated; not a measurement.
{"series": "recombinative desorption, as the reaction changes (crystal: Si; face: (001)-2×1; cover of the other sites: H; site: two neighbouring top atoms that aren't dimerised; strain: strained by +1.5% in its plane)", "what_changes": "the reaction", "about": "These values are gathered from the members' own records, and the series may have further members that aren't given here. A pair of members is compared in the methods that have both. The methods disagree on it if two put it in opposite orders, each by more than any stated margin, and it's otherwise too close to tell if one is within that margin. Signs are counted likewise. A percentage is null where the mean size is within the margin. Agreement between methods doesn't show that they're right.", "quantities": [{"quantity": "the barrier from the lowest earlier minimum on the surface to the saddle, in eV", "methods_and_checks": ["Plane-wave PAW DFT on slabs in the DFT code, with no zero-point terms. A learned potential proposed the structures, r²SCAN+rVV10 converged them, and any other method is a single point on those. This sort of step missed our check against measurements. Against 6 measured barriers to the desorption of H₂ from Si, Ge and diamond, and of HCl and HBr from Ge, with zero-point terms added and the lowest of our mechanisms for each, r²SCAN+rVV10 was off by 0.33 eV on average (15% of their mean size), and too high in 4. On the same structures the error was 0.34 eV (15%) in HSE06-D3(BJ), 0.43 eV (19%) in rev-vdW-DF2, 0.49 eV (21%) in RPBE. Of 8 differences over 0.3 eV between those cases, r²SCAN+rVV10 had the right sign in 8, and was off by 0.63 eV (39%) on average. Most of the references rest on desorption peaks with an assumed prefactor, and are uncertain by about 15%. The largest misses, on diamond, are each for one mechanism. RPBE has no dispersion term, so can put a state that dispersion binds, as it does a large adsorbed molecule, far too high. The methods' agreement is therefore also counted without it. A value “on a cluster” is a hybrid's on the slab, corrected to the named method on a cluster that is cut from it, and so isn't independent of that hybrid's."], "members": [{"member": "Cl* + H* → HCl(g), with one atom from each of two neighbouring top atoms that aren't dimerised (SiH–Cl and SiH–H)", "r²SCAN+rVV10": 2.14, "CCSD(T) on a cluster": 2.41, "HSE06-D3(BJ)": 2.22, "rev-vdW-DF2": 1.99, "RPBE": 2.04, "ωB97M-V": 2.41}, {"member": "H* + H* → H₂(g), with one atom from each of two neighbouring top atoms that aren't dimerised (SiH–H and SiH–H)", "r²SCAN+rVV10": 2.7, "HSE06-D3(BJ)": 2.69, "rev-vdW-DF2": 2.64, "RPBE": 2.6, "ωB97M-V": 3.13}], "agreement": {"margin": 0.03, "all methods but CCSD(T) on a cluster and RPBE": {"on_each_member's_sign": {"agree": 2, "disagree": 0}, "on_each_pair's_order": {"agree": 1, "disagree": 0}}, "all methods": {"on_each_member's_sign": {"agree": 2, "disagree": 0}, "on_each_pair's_order": {"agree": 1, "disagree": 0}}, "HSE06-D3(BJ) against r²SCAN+rVV10": {"on_each_member's_sign": {"agree": 2, "disagree": 0}, "on_each_pair's_order": {"agree": 1, "disagree": 0}, "mean_difference": 0.035, "mean_absolute_difference_as_percent_of_the_mean_size": 1.9, "mean_absolute_difference_in_changes_between_members_as_percent_of_their_mean_size": 16.1}, "rev-vdW-DF2 against r²SCAN+rVV10": {"on_each_member's_sign": {"agree": 2, "disagree": 0}, "on_each_pair's_order": {"agree": 1, "disagree": 0}, "mean_difference": -0.105, "mean_absolute_difference_as_percent_of_the_mean_size": 4.3, "mean_absolute_difference_in_changes_between_members_as_percent_of_their_mean_size": 16.1}, "ωB97M-V against r²SCAN+rVV10": {"on_each_member's_sign": {"agree": 2, "disagree": 0}, "on_each_pair's_order": {"agree": 1, "disagree": 0}, "mean_difference": 0.35, "mean_absolute_difference_as_percent_of_the_mean_size": 14.5, "mean_absolute_difference_in_changes_between_members_as_percent_of_their_mean_size": 28.6}, "RPBE against r²SCAN+rVV10": {"on_each_member's_sign": {"agree": 2, "disagree": 0}, "on_each_pair's_order": {"agree": 1, "disagree": 0}, "mean_difference": -0.1, "mean_absolute_difference_as_percent_of_the_mean_size": 4.1, "mean_absolute_difference_in_changes_between_members_as_percent_of_their_mean_size": 0.0}}}, {"quantity": "the largest rise on the whole way from the reactants to the products, any desorption included, in eV", "methods_and_checks": ["Plane-wave PAW DFT on slabs in the DFT code, with no zero-point terms. A learned potential proposed the structures, r²SCAN+rVV10 converged them, and any other method is a single point on those. This sort of step missed our check against measurements. Against 6 measured barriers to the desorption of H₂ from Si, Ge and diamond, and of HCl and HBr from Ge, with zero-point terms added and the lowest of our mechanisms for each, r²SCAN+rVV10 was off by 0.33 eV on average (15% of their mean size), and too high in 4. On the same structures the error was 0.34 eV (15%) in HSE06-D3(BJ), 0.43 eV (19%) in rev-vdW-DF2, 0.49 eV (21%) in RPBE. Of 8 differences over 0.3 eV between those cases, r²SCAN+rVV10 had the right sign in 8, and was off by 0.63 eV (39%) on average. Most of the references rest on desorption peaks with an assumed prefactor, and are uncertain by about 15%. The largest misses, on diamond, are each for one mechanism. RPBE has no dispersion term, so can put a state that dispersion binds, as it does a large adsorbed molecule, far too high. The methods' agreement is therefore also counted without it. A value “on a cluster” is a hybrid's on the slab, corrected to the named method on a cluster that is cut from it, and so isn't independent of that hybrid's."], "members": [{"member": "Cl* + H* → HCl(g), with one atom from each of two neighbouring top atoms that aren't dimerised (SiH–Cl and SiH–H)", "r²SCAN+rVV10": 2.14, "CCSD(T) on a cluster": 2.41, "HSE06-D3(BJ)": 2.22, "rev-vdW-DF2": 1.99, "RPBE": 2.04, "ωB97M-V": 2.41}, {"member": "H* + H* → H₂(g), with one atom from each of two neighbouring top atoms that aren't dimerised (SiH–H and SiH–H)", "r²SCAN+rVV10": 2.7, "HSE06-D3(BJ)": 2.69, "rev-vdW-DF2": 2.64, "RPBE": 2.6, "ωB97M-V": 3.13}], "agreement": {"margin": 0.03, "all methods but CCSD(T) on a cluster and RPBE": {"on_each_member's_sign": {"agree": 2, "disagree": 0}, "on_each_pair's_order": {"agree": 1, "disagree": 0}}, "all methods": {"on_each_member's_sign": {"agree": 2, "disagree": 0}, "on_each_pair's_order": {"agree": 1, "disagree": 0}}, "HSE06-D3(BJ) against r²SCAN+rVV10": {"on_each_member's_sign": {"agree": 2, "disagree": 0}, "on_each_pair's_order": {"agree": 1, "disagree": 0}, "mean_difference": 0.035, "mean_absolute_difference_as_percent_of_the_mean_size": 1.9, "mean_absolute_difference_in_changes_between_members_as_percent_of_their_mean_size": 16.1}, "rev-vdW-DF2 against r²SCAN+rVV10": {"on_each_member's_sign": {"agree": 2, "disagree": 0}, "on_each_pair's_order": {"agree": 1, "disagree": 0}, "mean_difference": -0.105, "mean_absolute_difference_as_percent_of_the_mean_size": 4.3, "mean_absolute_difference_in_changes_between_members_as_percent_of_their_mean_size": 16.1}, "ωB97M-V against r²SCAN+rVV10": {"on_each_member's_sign": {"agree": 2, "disagree": 0}, "on_each_pair's_order": {"agree": 1, "disagree": 0}, "mean_difference": 0.35, "mean_absolute_difference_as_percent_of_the_mean_size": 14.5, "mean_absolute_difference_in_changes_between_members_as_percent_of_their_mean_size": 28.6}, "RPBE against r²SCAN+rVV10": {"on_each_member's_sign": {"agree": 2, "disagree": 0}, "on_each_pair's_order": {"agree": 1, "disagree": 0}, "mean_difference": -0.1, "mean_absolute_difference_as_percent_of_the_mean_size": 4.1, "mean_absolute_difference_in_changes_between_members_as_percent_of_their_mean_size": 0.0}}}, {"quantity": "the reaction energy, in eV", "methods_and_checks": ["Plane-wave PAW DFT on slabs in the DFT code, with no zero-point terms. A learned potential proposed the structures, r²SCAN+rVV10 converged them, and any other method is a single point on those. This sort of step missed our check against measurements. Against 6 measured barriers to the desorption of H₂ from Si, Ge and diamond, and of HCl and HBr from Ge, with zero-point terms added and the lowest of our mechanisms for each, r²SCAN+rVV10 was off by 0.33 eV on average (15% of their mean size), and too high in 4. On the same structures the error was 0.34 eV (15%) in HSE06-D3(BJ), 0.43 eV (19%) in rev-vdW-DF2, 0.49 eV (21%) in RPBE. Of 8 differences over 0.3 eV between those cases, r²SCAN+rVV10 had the right sign in 8, and was off by 0.63 eV (39%) on average. Most of the references rest on desorption peaks with an assumed prefactor, and are uncertain by about 15%. The largest misses, on diamond, are each for one mechanism. RPBE has no dispersion term, so can put a state that dispersion binds, as it does a large adsorbed molecule, far too high. The methods' agreement is therefore also counted without it. A value “on a cluster” is a hybrid's on the slab, corrected to the named method on a cluster that is cut from it, and so isn't independent of that hybrid's."], "members": [{"member": "Cl* + H* → HCl(g), with one atom from each of two neighbouring top atoms that aren't dimerised (SiH–Cl and SiH–H)", "r²SCAN+rVV10": 0.98, "CCSD(T) on a cluster": 0.98, "HSE06-D3(BJ)": 0.96, "rev-vdW-DF2": 0.92, "RPBE": 0.47, "ωB97M-V": 1.06}, {"member": "H* + H* → H₂(g), with one atom from each of two neighbouring top atoms that aren't dimerised (SiH–H and SiH–H)", "r²SCAN+rVV10": 0.24, "CCSD(T) on a cluster": 0.3, "HSE06-D3(BJ)": 0.25, "rev-vdW-DF2": 0.19, "RPBE": -0.05, "ωB97M-V": 0.36}], "agreement": {"margin": 0.03, "all methods but CCSD(T) on a cluster and RPBE": {"on_each_member's_sign": {"agree": 2, "disagree": 0}, "on_each_pair's_order": {"agree": 1, "disagree": 0}}, "all methods": {"on_each_member's_sign": {"agree": 1, "disagree": 1}, "on_each_pair's_order": {"agree": 1, "disagree": 0}}, "HSE06-D3(BJ) against r²SCAN+rVV10": {"on_each_member's_sign": {"agree": 2, "disagree": 0}, "on_each_pair's_order": {"agree": 1, "disagree": 0}, "mean_difference": -0.005, "mean_absolute_difference_as_percent_of_the_mean_size": 2.5, "mean_absolute_difference_in_changes_between_members_as_percent_of_their_mean_size": 4.1}, "rev-vdW-DF2 against r²SCAN+rVV10": {"on_each_member's_sign": {"agree": 2, "disagree": 0}, "on_each_pair's_order": {"agree": 1, "disagree": 0}, "mean_difference": -0.055, "mean_absolute_difference_as_percent_of_the_mean_size": 9.0, "mean_absolute_difference_in_changes_between_members_as_percent_of_their_mean_size": 1.4}, "ωB97M-V against r²SCAN+rVV10": {"on_each_member's_sign": {"agree": 2, "disagree": 0}, "on_each_pair's_order": {"agree": 1, "disagree": 0}, "mean_difference": 0.1, "mean_absolute_difference_as_percent_of_the_mean_size": 16.4, "mean_absolute_difference_in_changes_between_members_as_percent_of_their_mean_size": 5.4}, "CCSD(T) on a cluster against r²SCAN+rVV10": {"on_each_member's_sign": {"agree": 2, "disagree": 0}, "on_each_pair's_order": {"agree": 1, "disagree": 0}, "mean_difference": 0.03, "mean_absolute_difference_as_percent_of_the_mean_size": 4.9, "mean_absolute_difference_in_changes_between_members_as_percent_of_their_mean_size": 8.1}, "RPBE against r²SCAN+rVV10": {"on_each_member's_sign": {"agree": 1, "disagree": 1}, "on_each_pair's_order": {"agree": 1, "disagree": 0}, "mean_difference": -0.4, "mean_absolute_difference_as_percent_of_the_mean_size": 65.6, "mean_absolute_difference_in_changes_between_members_as_percent_of_their_mean_size": 29.7}}}]}